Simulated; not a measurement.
{"formula": "AlPSe2S2", "space_group": "P1", "property": "relaxed structure and formation energy", "method": {"name": "r²SCAN+rVV10", "program": "dft"}, "notes": ["A learned potential took the relaxation's first steps, and DFT finished it. No distortion of lower symmetry was looked for, except any that an order of spins or orbitals brings, so the crystal may be unstable against one.", "The hull is built from a list of measured and predicted phases of these elements, in the same method. Most of those were relaxed by a learned potential and then loosely by DFT, which in a few left the potential's cell as it was.", "A label such as Se1 counts that element's sites, in the structure's order.", "Our list of phases has no other structure of this formula, so none was compared.", "The gap in r²SCAN+rVV10 is typically 20 to 30% too narrow, by our tests."], "values": {"formation_energy_eV_per_atom": -0.57, "energy_above_hull_meV_per_atom": 13, "cohesive_energy_eV_per_atom": 3.71, "band_gap_eV": 1.94, "gap_is_direct": false, "least_direct_gap_eV": 2.38, "density_g_per_cm3": 3.23, "volume_Å3_per_atom": 24.02, "magnetic_order": "none", "dimensions_of_bonding": 3, "is_polar": true, "nearest_neighbours_Å": {"P–S": 2.06, "P–Se": 2.21, "Al–S": 2.28}, "neighbours": {"Al": "2 S at 2.28 Å and 2 Se at 2.40 Å [AlS₂Se₂ tetrahedron, angles 101 to 123°]", "P": "2 S at 2.06 Å and 2 Se at 2.21 and 2.22 Å", "Se1": "1 P at 2.21 Å and 1 Al at 2.40 Å (P–Se–Al 106°)", "Se2": "1 P at 2.22 Å and 1 Al at 2.40 Å (P–Se–Al 107°)", "S1": "1 P at 2.06 Å and 1 Al at 2.28 Å (P–S–Al 109°)", "S2": "1 P at 2.06 Å and 1 Al at 2.28 Å (P–S–Al 109°)"}, "lowest_mixture_of_other_formulas": [{"formula": "Al4(P2S6)3", "space_group": "C2", "share_of_atoms": 0.366, "formation_energy_eV_per_atom": -0.632, "structure_is_from": "the Materials Project"}, {"formula": "AlPSe4", "space_group": "P-42c", "share_of_atoms": 0.294, "formation_energy_eV_per_atom": -0.471, "structure_is_by_analogy": true}, {"formula": "P2Se7", "space_group": "P-1", "share_of_atoms": 0.176, "formation_energy_eV_per_atom": -0.041, "structure_is_by_analogy": true}, {"formula": "Al2S3", "space_group": "I4_1/amd", "share_of_atoms": 0.163, "formation_energy_eV_per_atom": -1.26, "structure_is_from": "the Materials Project"}], "energy_above_that_mixture_meV_per_atom": 13}, "structure": {"cell": {"a": 5.668, "b": 5.675, "c": 5.921, "alpha": 117.32, "beta": 117.57, "gamma": 90.34}, "sites": [["Al", "1a", 0, 0, 0], ["P", "1a", 0.2356, 0.759, 0.4996], ["Se", "1a", 0.3574, 0.4114, 0.2444], ["Se", "1a", 0.5937, 0.1232, 0.7558], ["S", "1a", 0.1418, 0.6549, 0.7442], ["S", "1a", 0.8985, 0.8562, 0.2539]], "relaxed_in": "r²SCAN+rVV10", "before_relaxation": {"source": "a calculated one from the Open Quantum Materials Database", "space_group": "P1", "cell": {"a": 5.756, "b": 5.764, "c": 5.989, "alpha": 117.26, "beta": 117.26, "gamma": 90.27}, "sites": [["Al", "1a", 0, 0, 0], ["P", "1a", 0.2363, 0.7565, 0.4994], ["Se", "1a", 0.3564, 0.407, 0.2463], ["Se", "1a", 0.5925, 0.1156, 0.7525], ["S", "1a", 0.138, 0.6571, 0.7424], ["S", "1a", 0.9067, 0.8572, 0.2572]]}}, "notes_on_the_results": {"notes": ["Through its 2 Se and 2 S, Al shares corners with 4 P. Through its 2 Se and 2 S, P shares corners with 4 Al.", "The formation energy is relative to fcc Al, black P (measured enthalpies usually start from red P or else from white P, which lies higher), trigonal Se and orthorhombic S₈.", "No moments survive from a start with parallel spins.", "The band gap is indirect, from the zone-boundary point k = (0.5, −0.5, 0) to the zone-boundary point k = (0, 0, 0.5). The least direct gap lies at a point near k = (0.04, 0.06, 0.45). Here k is in the reciprocal axes of the conventional cell."], "on_the_method": {"known_error": "On compounds with a large volume per atom in our tests, it missed measured formation enthalpies by 0.06 eV per atom and volumes by 1.7% on average. Its competing phases and elements may have used any of our builds. Put on one zero, their energies agreed within 0.13 meV per atom in nine of ten, but about one magnetic run in fifty ended in another state."}}, "run_times": {"relaxation_and_ground_state": ["The learned potential PET-MAD, first guess at the structure, which DFT may not use (6 atoms): 11 s on 4 vCPUs (Intel Xeon).", "r²SCAN+rVV10 single point (6 atoms, 4×4×4 k-mesh, spin-polarised): 16 s on 4 vCPUs (AMD EPYC).", "r²SCAN+rVV10 single point (6 atoms, 294 k-points): 8 s on 16 vCPUs (AMD EPYC).", "r²SCAN+rVV10 relaxation (6 atoms, 4×4×4 k-mesh, 7 steps): 10 s on 16 vCPUs (AMD EPYC).", "r²SCAN+rVV10 single point with band energies (6 atoms, 4×4×4 k-mesh, bands at 246 k-points): 6 s on 16 vCPUs (AMD EPYC).", "r²SCAN+rVV10 single point with band energies, 2 runs (6 atoms, 4×4×4 k-mesh): 12 s (bands at 44 k-points) and 12 s (bands at 30 k-points) on 4 vCPUs (AMD EPYC).", "Together these used 9.8 vCPU-minutes."]}}